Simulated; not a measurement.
{"formula": "LaMgNi4", "space_group": "F-43m", "property": "magnetic moments under pressure", "method": {"name": "r²SCAN, from cells of slightly less and more volume with the shape and atoms relaxed, at 0 K", "program": "dft", "known_error": "In our tests of r²SCAN on three strongly magnetic metals, the net moment's fall with pressure was within 12% of the measured one in two of them, but three times too small in YFe₂, and in 29 crystals whose d ln m/d ln V was 1 or more, another meta-GGA found no magnetic order in half, and typically differed by a factor of two in the rest."}, "caution": "The crystal's structure or ground state is in some doubt; see the notes after the results.", "values": {"log_moment_slope_with_log_volume": 2.3, "hydrostatic_bulk_modulus_GPa": 117}, "structure": {"cell": {"a": 7.08}, "sites": [["La", "4a", 0, 0, 0], ["Mg", "4c", 0.25, 0.25, 0.25], ["Ni", "16e", 0.6231, 0.6231, 0.6231]], "relaxed_in": "r²SCAN", "starting_structure": "a calculated one from the Materials Project"}, "ground_state": {"method": "r²SCAN", "program": "dft", "energy_above_hull_meV_per_atom": 0, "magnetic_order": "ferromagnetic", "kind_of_order_is_decided_in_this_method": false}, "notes_on_the_results": {"notes": ["With 2% less and more volume (steps of 0.02 in ln V), and the shape and atoms relaxed, in the same magnetic order, the pressure changes by +2.45 and −2.24 GPa, which is a bulk modulus of 117 GPa.", "The integral of the spin density's size, which is 0.20 μB per atom, changes by −4.69% when squeezed and by +4.49% when stretched, so d ln m/d ln V is 2.30. The net moment changes by −0.014 and +0.012 μB per formula unit.", "The remaining notes are on the crystal's structure and ground state.", "The magnetic order is undecided, since the lowest states are too close to rank with confidence. DFT often gives a metal weak moments that the real one lacks, so this one's may not be real."]}, "run_times": {"this_property": ["r²SCAN relaxation in a fixed cell, 3 runs (6 atoms, 1,024 k-points, spin-polarised): from 11 s (2 steps) to 15 s (3 steps) on 16 vCPUs (AMD EPYC), summing to 41 s."]}}